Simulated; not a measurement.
{"material": "amorphous C₄₁Si₃₀H₂₀N₉ at 2.098 g/cm³", "nominal_atomic_percent": {"C": 41.0, "H": 20.0, "N": 9.0, "Si": 30.0}, "how_its_cells_were_made": "Learned potentials (NEPs) cooled 6 melts of about 117 atoms (starting temperature 3600 to 4000 K) at 7.8 to 34 K/ps, at the stated density. Of several coolings of each, the amorphous one of lowest energy was annealed by the learned potential PET-MAD. The amorphous ones were 4 from NEP89 and 2 from the NEP fitted to PBEsol. VASP, in r²SCAN+rVV10 without spin, then relaxed each glass's atoms at 0 K. Springs hindered gas molecules from forming while it was hot. The density is an input. So fast a quench leaves far more dangling bonds than a real film has, and the composition may really crystallise or unmix.", "cells": 6, "density": {"method": "It's an input.", "g_per_cm3": 2.1}, "pressure": {"method": "The static pressure at that density, in r²SCAN+rVV10 by our DFT code.", "known_error": "It was within 1.5 GPa of VASP's in 19 films. It depends on the quench, and isn't a prediction of a deposited film's stress.", "gpa": -2.5}, "thermal_conductivity": {"method": "Calculated by the harmonic theory of Allen and Feldman, in r²SCAN+rVV10 without spin, by our plane-wave PAW DFT code. That relaxed each cell's atoms again at its volume, to 0.003 eV/Å, and found its force constants by perturbation theory, at 500 eV and the k-point (¼, ¼, ¼). They were interpolated to 4×4×4 wavevectors, with the long-ranged forces of the Born charges. Those forces are left out in cells 1, 3, 4, 5 and 6, where the filled and empty levels at that k-point, which may be a defect's, lie within 0.5 eV, and the levels there are smeared by 0.05 eV. A mode's diffusivity sums its couplings to the others by the heat flux, and we gave that sum's delta function a Gaussian's standard deviation of 1.7 to 1.9 meV, which is four spacings of the lower half of the modes. The modes have Bose–Einstein statistics, and the structure is frozen at every temperature. Anharmonicity, the long free paths of sound waves, any electrons' heat and a film's interfaces are left out.", "known_error": "It failed its check, and can read far too low. For 17 films of silicon nitride, silicon and carbon at room temperature, it gave a median 0.7 of the measured value, and 0.4 to 1.0 for eight in ten. It told them apart no better than one constant does. Hydrogenated silicon came out at a third of the measured value, and a bulk diamond-like carbon at under a tenth. Three carbon films read 0.8 to 1.5 at room temperature, and 0.4 to 0.9 at 100 K.", "numerical_tests": "In tests on ten networks' cells, more k-points moved the value at 300 K by 1% or less, and the Born charges' forces by up to 3%. Twice the atoms raised silicon's by 11%. VASP's force constants, with our own sum, agreed within about 1% in one cell.", "cautions": ["Some of these results are doubtful; see the notes after them."], "at_300_k_w_per_m_k": 0.797, "its_standard_error_over_the_cells": 0.007, "by_cell_at_300_k_w_per_m_k": {"1": 0.814, "2": 0.799, "3": 0.807, "4": 0.81, "5": 0.766, "6": 0.788}, "thermal_diffusivity_at_300_k_mm2_per_s": 0.456, "by_temperature_w_per_m_k": {"100 K": 0.344, "150 K": 0.523, "200 K": 0.649, "250 K": 0.736, "300 K": 0.797, "400 K": 0.873, "500 K": 0.916, "600 K": 0.942}, "notes_on_the_results": {"cautions": ["In cells 1, 2, 3, 4 and 6, halving or doubling the Gaussian changes the value at 100 K by 10 to 15%."]}}, "minimum_thermal_conductivity": {"method": "Cahill and Pohl's formula, for comparison, with the speeds of sound from Voigt's averages of VASP's r²SCAN+rVV10 elastic constants. For those a learned potential proposed how the ions follow a strain.", "known_error": "For 17 films, the value at 300 K was a median 0.75 of the measured one, and 0.55 to 1.5 for eight in ten. It told them apart no better than one constant does.", "longitudinal_and_transverse_speeds_km_per_s": [8.34, 5.04], "at_300_k_w_per_m_k": 1.5, "at_high_temperature_w_per_m_k": 2.0}, "thermodynamics": {"method": "Our harmonic sums over the same r²SCAN+rVV10 modes of our DFT code, at constant volume.", "known_error": "They weren't checked against measurements. They leave out anharmonicity, expansion, the glass transition and the configurational entropy.", "heat_capacity_j_per_g_k": {"100 K": 0.211, "150 K": 0.387, "200 K": 0.554, "250 K": 0.704, "300 K": 0.834, "400 K": 1.03, "500 K": 1.17, "600 K": 1.27}, "vibrational_entropy_at_300_k_j_per_k_and_mole_of_atoms": 9.44, "zero_point_energy_mev_per_atom": 147.0}, "vibrations": {"method": "Our sums over the same harmonic r²SCAN+rVV10 modes and Allen–Feldman diffusivities of our DFT code, with the cells pooled. A participation ratio is 1 where all atoms share a mode's energy equally.", "known_error": "They weren't checked against measurements. In four cells of various glasses, VASP's wavenumbers agreed within about 5 cm⁻¹ (root mean square). So small a cell describes the lowest band poorly, and overstates a localised mode's participation ratio.", "columns": ["per cent of the modes", "their mean diffusivity in mm²/s", "per cent of the conductivity at 300 K", "their mean participation ratio at Γ", "per cent of the infrared intensity at Γ, by the Born charges of cell 2"], "by_wavenumber_per_cm": {"0 to 200": [8.4, 0.949, 34.1, 0.32, 1.5], "200 to 400": [20.9, 0.573, 44.9, 0.38, 3.6], "400 to 600": [17.6, 0.309, 15.7, 0.33, 9.7], "600 to 800": [17.2, 0.124, 4.1, 0.22, 38.6], "800 to 1000": [15.2, 0.059, 1.1, 0.1, 27.3], "1000 to 1200": [7.2, 0.017, 0.1, 0.05, 8.2], "1200 to 1400": [3.9, 0.007, 0.0, 0.03, 1.1], "1400 to 1600": [2.6, 0.001, 0.0, 0.03, 0.2], "1600 to 1800": [0.2, 0.003, 0.0, 0.02, 0.0], "1800 to 2000": [0.1, 0.0, 0.0, 0.02, 0.0], "2000 to 2200": [0.6, 0.007, 0.0, 0.01, 6.8], "2200 to 2400": [0.2, 0.0, 0.0, 0.01, 0.4], "2800 to 3000": [2.5, 0.001, 0.0, 0.01, 1.6], "3000 to 3200": [3.4, 0.002, 0.0, 0.01, 0.6], "3400 to 3600": [0.1, 0.0, 0.0, 0.01, 0.2]}}, "run_times": ["r²SCAN+rVV10 relaxation, perturbation theory and Allen–Feldman sums in our DFT code, 5 runs (117 to 118 atoms): 597 to 1,040 s each on 16 vCPUs (AMD EPYC).", "r²SCAN+rVV10 relaxation, perturbation theory with a field and Allen–Feldman sums in our DFT code (117 atoms): 791 s on 16 vCPUs (AMD EPYC)."]}